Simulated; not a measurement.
{"formula": "Cu2CdSiSe2S2", "space_group": "C2", "property": "point defect", "of": {"defect": "F on Se's site"}, "method": {"name": "HSE06 supercell at one k-point, with the atoms held where r²SCAN left them after a search in PBEsol, and corrected for its size", "program": "VASP 6.6.1, with our DFT code for the band gap and the permittivities, our DFT code for the step to the valence-band top, and pydefect 0.10.1 for the correction", "known_error": "Twenty donors' levels were 0.13 eV from measured ones on average, but the eight deeper than 0.1 eV were 0.3 off and the worst 1.2. Any check of this hybrid's levels against measurement, here or in the notes, used r²SCAN's step from the supercell's highest filled level to the valence-band top. None was repeated with the hybrid's own step, which is used here. That step is calculated in our DFT code, and is taken to be the same in VASP."}, "notes": ["Charges from +1 to −1 were calculated, in a supercell of 48 atoms whose images lie 10.3 Å apart. There, at one mean-value k-point, away from Γ, VASP relaxed eleven defect structures with PBEsol, and then, with r²SCAN, the best at each charge that the defect held. A relaxation stops, often at its first step in the second functional, once it is predicted to gain under 4 meV more in the first or 8 meV in the second, and that gain is counted. One that runs out of steps may have up to 50 meV left. The size correction (after Kumagai and Oba) uses a static permittivity of 9.6 to 10.7 by axis.", "Only the nearest neighbours are listed, so longer bonds may be left out.", "The remaining notes are on the crystal's structure and ground state.", "r²SCAN puts Cu's and Ag's filled d levels too high, so such a compound's gap is typically 0.6 to 1.1 eV too narrow, and can close."], "caution": "Some of these results are doubtful; see the notes after them.", "values": {"host_band_gap_eV": 1.86, "stable_charges": [1, 0, -1], "transition_levels": [{"charges": "+1/0", "above_valence_band_eV": 1.75, "below_conduction_band_eV": 0.11}, {"charges": "0/-1", "above_valence_band_eV": 1.77, "below_conduction_band_eV": 0.09}]}, "structure": {"cell": {"a": 11.878, "b": 5.59, "c": 5.598, "beta": 117.18}, "sites": [["Cu", "4c", 0.2504, 0, 0.2791], ["Cd", "2a", 0, 0.4972, 0], ["Si", "2b", 0, 0.018, 0.5], ["Se", "4c", 0.1342, 0.7866, 0.8546], ["S", "4c", 0.1269, 0.2277, 0.4059]], "relaxed_in": "r²SCAN", "starting_structure": "a calculated one from the Open Quantum Materials Database"}, "ground_state": {"method": "r²SCAN", "program": "our DFT code", "energy_above_hull_meV_per_atom": 12, "magnetic_order": "none"}, "notes_on_the_results": {"notes": ["VASP then ran HSE06 on three of the defect's structures and on the perfect cell, with the atoms held. Those are the states that were stable in r²SCAN or might become so, and the hybrid hasn't tested any other charge. The valence-band top is the perfect cell's highest level, moved by HSE06's own step from its k-point to the true top, and the gap of 1.9 eV is HSE06's by our DFT code. The step from the perfect cell's highest filled level to the valence-band top is 0.23 eV, by two HSE06 runs in our DFT code on r²SCAN's structures: the perfect supercell at its one k-point, and the crystal's own cell on a k-mesh. Having only one k-point shifts that level, usually downwards through the exact exchange, and counting the step from it cancels that error.", "As the Fermi level rises through the gap, the defect's charge goes from +1 to 0, then −1. (+1/0) lies 1.75 eV above the valence-band top and 0.11 eV below the conduction-band bottom. (0/−1) lies 1.77 eV above the valence-band top and 0.09 eV below the conduction-band bottom.", "Counting from the valence-band top, the study from r²SCAN's energies, in the same gap, has (+1/−1) at 1.67 eV.", "At a charge of +1, it has 1 Si at 1.62 Å, where Se had 1 Si at 2.29 Å, 2 Cu at 2.44 Å and 1 Cd at 2.65 Å (of which 2 Cu are now 3.47 Å away and 1 Cd is now 3.19 Å away), and lies 0.8 Å off the site. At a charge of 0, with one unpaired electron and 52% of the atoms' spin on one Cd, it has 1 Si at 1.62 Å and 1 Cd at 2.70 Å, where Se had 1 Si at 2.29 Å, 2 Cu at 2.44 Å and 1 Cd at 2.65 Å (of which 2 Cu are now 3.26 to 3.33 Å away), and lies 0.9 Å off the site. At a charge of −1, it has 2 Cu at 2.15 to 2.21 Å and 1 Cd at 2.27 Å, where Se had 1 Si at 2.29 Å, 2 Cu at 2.44 Å and 1 Cd at 2.65 Å (of which 1 Si is now 3.15 Å away), and lies 1.0 Å off the site, and one Cd atom has moved 1.2 Å towards the defect's site.", "The charge 0 is stable by only 0.01 eV, which is within this method's error, so it may not be stable at all. The level (0/−1) lies so near the conduction-band bottom that the charge −1 may not be stable."]}, "run_times": {"this_property": ["Our DFT code, r²SCAN single point (8 atoms, 60 k-points): 9 s on 4 vCPUs (Intel Xeon 6975P-C).", "Our DFT code, HSE06 single point with band energies (8 atoms, 5×5×5 k-mesh, bands at 2 k-points): 2.1 min on 16 vCPUs (AMD EPYC).", "Our DFT code, r²SCAN single point with band energies (8 atoms, 128 k-points, bands at 4 k-points): 16 s on 4 vCPUs (AMD EPYC).", "Our DFT code, r²SCAN DFPT Γ-point phonons, permittivity and Born charges with their ground state (8 atoms, 128 k-points, 363-point k-mesh for the density and further k-points of its own for the field's response): 6.0 min on 4 vCPUs (Intel Xeon 6975P-C).", "pydefect, finite-size charge corrections, 12 runs: 2 to 4 s each on 4 vCPUs, summing to 40 s.", "Our DFT code, HSE06 single point of the perfect supercell for the step to the valence-band top (48 atoms, 1 k-point): 29 s on 16 vCPUs (Intel Xeon).", "Our DFT code, HSE06 single point with band edges for the step to the valence-band top (8 atoms, 125 k-points): 99 s on 16 vCPUs (Intel Xeon).", "Its runs, timed or not, include those on the perfect crystal, and the semilocal search for the defect's structures."]}}